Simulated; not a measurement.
{"formula": "Li3Sr2YbBiSb2", "space_group": "Amm2", "property": "spin–orbit splittings at the band edges", "method": {"name": "r²SCAN with spin–orbit coupling", "program": "dft", "known_error": "In our tests on 11 semiconductors with no atom heavier than tellurium, r²SCAN's split-off energies were typically 5% under the measured ones (in Carrier and Wei, arXiv:cond-mat/0403409), while its gaps are usually too narrow, and its spin splittings have had only one test against measurement (Sakano et al., arXiv:1205.3005)."}, "notes": ["The bands, and so the gap, were made self-consistent with spin–orbit coupling, with no atom moved.", "The remaining notes are on the crystal's structure and ground state.", "r²SCAN binds trivalent Yb too weakly, by about 0.6 eV for each Yb atom beyond its usual error, and divalent YbCl₂ by 0.4, in our tests against measurement.", "r²SCAN puts ytterbium's filled 4f states too high, so the real gap may be much wider than r²SCAN's."], "structure": {"cell": {"a": 4.684, "b": 13.276, "c": 7.831}, "sites": [["Li", "2a", 0, 0, 0], ["Li", "4d", 0, 0.1177, 0.3652], ["Sr", "4e", 0.5, 0.2155, 0.024], ["Yb", "2b", 0.5, 0, 0.6635], ["Bi", "2b", 0.5, 0, 0.2535], ["Sb", "4d", 0, 0.1591, 0.7387]], "relaxed_in": "r²SCAN+rVV10", "starting_structure": "a calculated one from the Open Quantum Materials Database"}, "values": {"r²SCAN_gap_without_the_coupling_eV": 0.08, "r²SCAN_gap_with_the_coupling_eV": 0.0}, "ground_state": {"method": "r²SCAN+rVV10", "program": "dft", "energy_above_hull_meV_per_atom": 27, "magnetic_order": "none"}, "notes_on_the_results": {"notes": ["With the coupling any gap is under 0.05 eV in this functional, so there are no band edges to tell of.", "The remaining notes are on the crystal's structure and ground state.", "Spin–orbit coupling takes the ground state's density of states at the Fermi level from 0.00 to 0.29 per eV per atom."]}, "run_times": {"this_property": ["r²SCAN single point, 3 runs (9 atoms): from 13 s (45 k-points) to 38 s (360 k-points) on 4 vCPUs (Intel Xeon), summing to 72 s.", "r²SCAN single point with band energies (9 atoms, 180 k-points, bands at 172 k-points): 13 s on 16 vCPUs (AMD EPYC).", "r²SCAN single point with band energies (9 atoms, 180 k-points, bands at 4 k-points): 25 s on 4 vCPUs (Intel Xeon).", "r²SCAN+SOC single point with band energies (9 atoms, 120 k-points, with a search for the band edges over many further k-points): 93 s on 16 vCPUs (Intel Xeon).", "Together these used 35 vCPU-minutes."]}}